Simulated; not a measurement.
{"formula": "HfZn22", "space_group": "Fd-3m", "property": "Bader charges", "method": {"name": "r²SCAN, with Bader's analysis of the density", "program": "our DFT code", "known_error": "In our tests on over 100 crystals, our DFT code's and VASP's mean charges of an element differed by 0.01 e in the median, and by about 0.3 e at most, in perchlorates, where our DFT code's match a calculation with all the electrons."}, "notes": ["Sites are numbered by element in the order of the structure's list, and are given only where an element's atoms differ by 0.05 e or more.", "A Bader charge is not an oxidation state: in a salt it's usually smaller, and in an alloy it also counts how the atoms share the space.", "Our own script averages the atoms' charges, and gives any maximum of the density on a bond between two like atoms of a non-metal or metalloid to those atoms.", "Electrons between the atoms, as in an electride, count as an atom's unless the density has a maximum there.", "The values leave out spin–orbit coupling."], "values": {"mean_charges_e": {"Hf": 1.39, "Zn": -0.06}, "charges_of_unlike_sites_e": {"Zn1": -0.03, "Zn2": -0.11, "Zn3": -0.07, "Zn4": -0.06}, "mean_basin_volumes_Å3": {"Hf": 15.3, "Zn": 14.5}}, "structure": {"origin_choice": 2, "cell": {"a": 13.895}, "sites": [["Hf", "8a", 0.125, 0.125, 0.125], ["Zn", "16c", 0, 0, 0], ["Zn", "16d", 0.5, 0.5, 0.5], ["Zn", "48f", 0.4854, 0.125, 0.125], ["Zn", "96g", 0.0617, 0.0617, 0.319]], "relaxed_in": "r²SCAN", "starting_structure": "a calculated one from the Materials Project"}, "ground_state": {"method": "r²SCAN", "program": "our DFT code", "energy_above_hull_meV_per_atom": 2, "magnetic_order": "none"}, "run_times": {"this_property": ["Our DFT code, r²SCAN single point with Bader charges (46 atoms, 5×5×5 k-mesh): 44 s on 16 vCPUs (AMD EPYC)."]}}